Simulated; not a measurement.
{"formula": "GdNiGeSi", "space_group": "Cmcm", "property": "electric field gradients and quadrupole couplings", "method": {"name": "r²SCAN", "program": "our DFT code", "known_error": "In our tests on 74 crystals, none a known magnet or with a U, 83 quadrupole couplings lay typically 10% from the measured ones, but small ones can be far off, and in four salts with nearly degenerate d orbitals Fe's Mössbauer splittings were mostly 1.6 to 3 times too large."}, "notes": ["The gradients are for atoms at rest. Vzz is the tensor's principal value of largest size. A coupling is the size of eQVzz/h, for the isotope's tabulated quadrupole moment Q (Stone, IAEA, INDC(NDS)-0833, 2021).", "Spin–orbit coupling is left out, which can move the gradients at and beside Gd. In our tests it moved some heavy elements' by next to nothing, and Bi's in Bi₂Se₃ by over half.", "The gradient at Ni is less sure than the known error says. In our repeats of gradients over 0.3 × 10²¹ V/m² that passed our other checks, our DFT code's and VASP's sizes differed by over a quarter at 17 of 48 sites of Ni and 12 of 44 of Ir, against 4% of all others.", "The gradient at Gd is less sure than the known error says: in our tests on three metals, Gd's was 0.4 to 1.6 times the measured one.", "The gradients are those of the magnetic state, whose order, uneven filling of the orbitals or slight distortion can give a site a gradient or an asymmetry that the structure's symmetry forbids. Where it makes a site's atoms differ, the largest is given. An NQR line leaves out the hyperfine field of that order, which would split it.", "The remaining notes are on the crystal's structure and ground state.", "r²SCAN can choose the wrong magnetic order in a metal."], "caution": "Some of these results are doubtful; see the notes after them.", "values": {"sites": {"Gd": {"Vzz_1e21_V_per_m2": 6.17, "asymmetry": 0.66, "Vzz_axis": "along b", "isotope": "155Gd", "quadrupole_coupling_size_MHz": 190, "highest_NQR_line_MHz": 101}, "Ni": {"Vzz_1e21_V_per_m2": -0.67, "asymmetry": 0.07, "isotope": "61Ni", "quadrupole_coupling_size_MHz": 2.61, "highest_NQR_line_MHz": 1.31}, "Ge": {"Vzz_1e21_V_per_m2": 6.63, "asymmetry": 0.35, "isotope": "73Ge", "quadrupole_coupling_size_MHz": 31.4, "highest_NQR_line_MHz": 5.19}, "Si": {"Vzz_1e21_V_per_m2": -3.66, "asymmetry": 0.15}}}, "structure": {"cell": {"a": 4.053, "b": 16.638, "c": 4.038}, "sites": [["Gd", "4c", 0, 0.11, 0.25], ["Ni", "4c", 0, 0.3168, 0.25], ["Ge", "4c", 0, 0.4565, 0.25], ["Si", "4c", 0, 0.7497, 0.25]], "relaxed_in": "r²SCAN", "starting_structure": "a calculated one from the Open Quantum Materials Database"}, "ground_state": {"method": "r²SCAN", "program": "our DFT code", "energy_above_hull_meV_per_atom": 0, "magnetic_order": "antiferromagnetic"}, "notes_on_the_results": {"notes": ["At Ni, Ge and Si, a coarser mesh of k-points may change the gradient by up to a quarter, or by 0.04 × 10²¹ V/m² where it is small."]}, "run_times": {"this_property": ["Our DFT code, r²SCAN single point with electric field gradients, 2 runs (16 atoms, spin-polarised): 39 s (324 k-points) and 3.4 min (720 k-points) on 16 vCPUs."]}}